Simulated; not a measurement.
{"material": "amorphous Ge₄₉As₁₁Te₄₀", "family": "selector and phase-change alloys", "design": {"base": "Ge", "second": "Te", "second_percent": 40, "third": "As", "third_percent": 11, "fourth": null, "fourth_percent": 0}, "nominal_atomic_percent": {"As": 11.0, "Ge": 49.0, "Te": 40.0}, "method": "One cell of this glass, which learned potentials quenched from the melt and DFT then relaxed. One cell's values scatter about the glass's. The melts were cooled under a load, which was chosen to bring six trial glasses near their measured densities. So fast a quench leaves more disorder than a real glass has, and the composition may really crystallise or unmix. VASP then calculated the cells in r²SCAN+rVV10 at one k-point, without spin. A cell counts as relaxed if no force is over 0.15 eV/Å. A learned potential proposes how the ions follow a strain or a field, and directions in which it slides are pinned. That can leave one cell's modulus a fifth too high. The moduli are Voigt's averages, an upper bound. Neighbours are counted within 0.4 Å of the sum of their covalent radii but not across four-membered rings, and their means are over the atoms. The mean bond length averages each kind of bond's median. The formation energy is from the elements' crystals and molecules, whose runs had their own cutoff and k-meshes, with no correction. The electrons' responses are plain r²SCAN's. The spectrum is of independent electrons on a finer mesh, with the empty bands raised by HSE06's shift. Tauc's line is fitted where α is 100,000 to 400,000 per cm. The index is at 1550 nm, from that spectrum alone. The index leaves out the defects' absorption, below the Tauc gap or under 0.25 eV in r²SCAN. A nearly gapless cell's index can be a fifth from the others'.", "check_against_measurements": {"summary": "Against measurements on chalcogenide films and glasses, this method's mean error, and its root-mean-square error in a change, were: density 3% low and 4% (32 cases, and 1 with no value); Young's modulus 14% low and 20% (32 cases); index 7% high and 11% (18 cases); dielectric constant κ 4% high and 24% (8 cases, and 2 with no value); Tauc gap 22% low and 29% (27 cases). Over amorphous materials of all sorts, they were 1% high and 2% for 50 bond lengths, and 1% high and 13% for 53 coordination numbers. Between like materials the Tauc gap did no better than predicting no change. There were too few cases to judge dielectric constant κ. No formation energy or thermal conductivity was compared.", "properties": {"density": {"bar": "met", "least_change_taken_as_resolved": "10%"}, "Young's modulus": {"bar": "missed, with an error in a change of 20%, against a bar of 13% and 44% for predicting no change", "least_change_taken_as_resolved": "22%"}, "refractive index": {"bar": "missed, with an error in a change of 11%, against a bar of 3.5% and 22% for predicting no change", "least_change_taken_as_resolved": "13%"}, "mean bond length": {"bar": "missed, with an error in a change of 2.7% among films, against a bar of 2% and 22% for predicting no change", "least_change_taken_as_resolved": "4%"}, "mean coordination number": {"bar": "missed, with an error in a change of 13% (15% among films), against a bar of 10% and 69% for predicting no change", "least_change_taken_as_resolved": "17%"}}, "failed": {"Tauc gap, between like materials": "an error in a change of 29%, against a bar of 9% and 24% for predicting no change"}}, "atoms_in_the_cell": {"As": 12, "Ge": 50, "Te": 41}, "density_g_per_cm3": 5.374, "youngs_modulus_gpa": 28.481, "mean_coordination": 3.126, "mean_bond_length_angstrom": 2.634, "formation_energy_ev_per_atom": 0.082, "refractive_index": 4.788, "bulk_modulus_gpa": 22.151, "shear_modulus_gpa": 11.076, "hse06_gap_between_levels_at_gamma_ev": 0.52, "failures": ["It gave no response to a field. Its Born charges missed their sum rule by over 0.1 e an atom, as a stalled run's can, and it is left out."], "structure_from_the_learned_potential": {"cubic_cell_side_angstrom": 14.404, "positions_angstrom": {"As": [[8.951, 3.648, 8.726], [12.672, 5.118, 9.322], [14.127, 3.752, 7.88], [7.198, 7.868, 11.775], [6.638, 9.294, 0.817], [7.357, 6.477, 6.225], [9.631, 11.174, 12.613], [13.583, 13.687, 4.513], [7.061, 12.829, 1.24], [10.322, 10.294, 2.122], [4.606, 6.224, 14.307], [10.475, 5.508, 8.093]], "Ge": [[5.022, 6.825, 5.445], [14.126, 2.019, 13.916], [9.965, 1.417, 4.087], [3.117, 2.579, 12.881], [13.791, 14.117, 8.285], [8.104, 5.942, 10.457], [0.705, 8.866, 1.153], [7.43, 4.007, 6.731], [5.165, 9.208, 11.451], [2.355, 8.381, 8.852], [6.856, 7.129, 14.044], [10.757, 7.417, 13.822], [13.844, 7.545, 6.024], [12.672, 1.797, 7.515], [4.756, 9.095, 4.413], [7.659, 0.759, 0.556], [7.454, 11.204, 13.787], [3.071, 12.82, 9.658], [4.204, 8.042, 2.07], [9.119, 9.25, 11.129], [1.54, 8.656, 4.956], [4.278, 4.751, 12.306], [2.711, 1.992, 8.809], [12.834, 6.41, 0.131], [2.855, 1.326, 1.868], [8.957, 5.928, 0.252], [6.356, 0.817, 8.145], [13.859, 9.197, 11.693], [13.464, 5.016, 5.865], [7.859, 2.643, 4.686], [10.617, 13.964, 11.627], [1.806, 14.176, 7.903], [9.74, 1.574, 1.58], [9.127, 3.063, 11.897], [3.939, 11.081, 5.9], [7.127, 4.206, 2.907], [3.261, 8.217, 12.86], [4.742, 5.434, 8.758], [8.287, 8.908, 2.569], [6.369, 13.03, 4.449], [1.493, 14.206, 5.421], [10.567, 1.755, 8.769], [11.002, 9.862, 14.19], [12.392, 1.409, 5.066], [1.359, 13.707, 11.42], [9.384, 12.609, 2.074], [7.12, 7.326, 8.537], [1.845, 12.988, 13.827], [9.679, 3.528, 14.342], [12.328, 9.383, 3.404]], "Te": [[4.016, 0.237, 13.831], [0.523, 6.973, 13.102], [5.813, 11.716, 11.836], [3.13, 10.009, 0.518], [3.136, 12.742, 3.927], [11.502, 8.759, 5.749], [13.75, 7.496, 8.668], [13.404, 10.849, 13.88], [12.637, 6.89, 2.672], [9.283, 13.293, 4.617], [2.1, 2.32, 4.786], [11.635, 2.221, 11.163], [13.984, 3.279, 3.871], [11.226, 13.957, 0.801], [9.494, 13.829, 9.072], [8.883, 6.274, 2.842], [5.769, 1.214, 4.099], [8.846, 9.494, 8.592], [1.756, 3.571, 0.532], [0.467, 0.044, 1.342], [10.9, 4.64, 5.66], [1.946, 10.173, 11.157], [5.06, 9.102, 8.805], [2.653, 5.64, 10.44], [12.618, 12.514, 6.624], [1.139, 2.031, 11.135], [11.027, 7.478, 11.278], [0.238, 10.593, 3.395], [1.875, 6.85, 2.772], [6.283, 3.996, 10.875], [13.363, 12.922, 10.565], [2.839, 6.257, 6.755], [4.649, 0.688, 10.201], [12.267, 3.87, 0.623], [4.958, 3.122, 7.171], [5.846, 12.67, 7.136], [4.762, 5.045, 3.511], [1.711, 10.618, 7.237], [6.363, 3.112, 0.579], [7.351, 9.802, 4.797], [8.021, 0.597, 12.353]]}}, "structure_relaxed_by_dft": {"cubic_cell_side_angstrom": 14.449, "positions_angstrom": {"As": [[8.946, 3.882, 8.699], [12.69, 5.084, 9.355], [14.078, 3.635, 7.956], [7.146, 7.687, 11.722], [6.616, 9.427, 0.867], [7.436, 6.647, 6.32], [9.575, 11.136, 12.73], [13.43, 13.568, 4.541], [6.851, 13.155, 1.162], [10.518, 10.436, 2.254], [4.794, 6.277, 0.061], [10.564, 5.656, 8.066]], "Ge": [[5.14, 7.019, 5.56], [14.365, 1.403, 14.136], [9.98, 1.484, 4.01], [3.102, 2.661, 12.901], [13.672, 14.177, 8.333], [8.369, 5.218, 10.865], [0.692, 8.817, 1.262], [7.317, 4.189, 6.766], [5.303, 9.305, 11.508], [2.51, 8.523, 8.925], [6.968, 7.326, 14.088], [10.979, 7.52, 13.942], [13.926, 7.472, 6.103], [12.501, 1.766, 7.537], [4.89, 9.217, 4.398], [7.484, 1.075, 0.625], [7.384, 11.389, 13.89], [2.894, 12.84, 9.58], [4.297, 8.085, 2.087], [9.046, 9.185, 11.253], [1.616, 8.542, 5.042], [4.225, 4.925, 12.459], [2.666, 2.039, 8.76], [13.042, 6.382, 0.157], [3.009, 1.019, 1.834], [9.121, 6.1, 0.275], [6.242, 0.793, 7.823], [14.013, 8.938, 11.841], [13.537, 4.936, 5.928], [7.945, 2.824, 4.715], [10.239, 14.004, 11.656], [1.647, 14.289, 7.907], [9.727, 1.7, 1.501], [9.263, 3.169, 12.216], [3.956, 11.12, 5.899], [7.202, 4.503, 2.971], [3.297, 8.496, 12.891], [4.972, 5.531, 8.993], [8.411, 9.126, 2.502], [6.478, 13.09, 4.273], [1.329, 14.108, 5.432], [10.336, 1.778, 8.75], [11.041, 9.95, 14.347], [12.328, 1.317, 5.094], [1.27, 13.855, 11.403], [9.224, 12.665, 1.8], [7.26, 7.312, 8.759], [2.043, 12.941, 13.671], [10.033, 3.74, 0.05], [12.303, 8.885, 3.278]], "Te": [[4.095, 0.26, 13.671], [0.825, 6.822, 13.331], [5.921, 11.85, 11.792], [3.063, 10.105, 0.682], [3.076, 12.729, 3.985], [11.526, 8.538, 5.739], [13.884, 7.387, 8.741], [13.428, 10.834, 13.769], [12.957, 6.341, 2.72], [9.312, 13.385, 4.435], [2.01, 2.127, 4.583], [11.451, 2.091, 11.135], [13.956, 3.156, 3.88], [11.116, 14.167, 0.525], [9.105, 13.949, 8.979], [9.162, 6.527, 2.867], [5.899, 1.313, 4.153], [8.905, 9.65, 8.738], [1.74, 3.235, 0.677], [0.705, 13.955, 1.454], [10.953, 4.634, 5.703], [1.887, 10.264, 11.233], [5.178, 9.214, 8.849], [2.765, 5.901, 10.496], [12.581, 12.44, 6.731], [1.107, 2.13, 11.114], [11.039, 7.471, 11.374], [0.048, 10.356, 3.56], [1.973, 6.853, 2.773], [6.072, 3.832, 10.953], [13.252, 13.107, 10.677], [2.948, 6.468, 6.861], [4.618, 0.561, 9.975], [12.625, 3.886, 14.014], [4.805, 3.361, 7.294], [5.944, 12.588, 6.996], [4.828, 5.232, 3.688], [1.748, 10.653, 7.243], [6.209, 3.515, 0.678], [7.478, 9.966, 4.749], [7.837, 0.907, 12.432]]}}, "run_times": ["melt and quench on a learned NEP in LAMMPS, and an anneal on PET-MAD-S 1.6, 6 runs (97 to 103 atoms): 912 to 1,251 s each on 4 vCPUs (AMD EPYC).", "r²SCAN+rVV10 relaxation in VASP, 6 runs (97 to 103 atoms): 560 to 1,204 s each on 16 vCPUs (AMD EPYC, Intel Xeon).", "r²SCAN response to a field in VASP, with no result, 2 runs: 115 to 136 s each on 16 vCPUs (AMD EPYC).", "r²SCAN+rVV10 elastic constants in VASP, 6 runs (97 to 103 atoms): 551 to 1,075 s each on 16 vCPUs (Intel Xeon).", "HSE06 levels in VASP, 4 runs (97 to 103 atoms): 115 to 286 s each on 16 vCPUs (AMD EPYC).", "r²SCAN optical spectrum in VASP, 4 runs (97 to 103 atoms): 284 to 574 s each on 16 vCPUs (AMD EPYC, Intel Xeon).", "r²SCAN response to a field in VASP, 2 runs (97 to 103 atoms): 2,121 to 2,762 s each on 16 vCPUs (AMD EPYC, Intel Xeon).", "r²SCAN+rVV10 force constants in VASP (97 atoms): 370 s on 16 vCPUs (Intel Xeon)."]}